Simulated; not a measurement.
{"formula": "Pb0.733La0.267S", "space_group": "Fm-3m", "property": "random alloy", "of": {"alloy": "Pb1-xLaxS", "x": 0.267}, "method": {"name": "r²SCAN+rVV10 on a special quasirandom cell of 60 atoms, at 0 K and without the entropy of mixing; the gap is HSE06's without spin–orbit coupling, from that cell's highest filled level to its lowest empty one", "program": "The DFT code, and icet 4.0 for the arrangement"}, "notes": ["The gap is that of one small arrangement, whose outermost levels may lie on a few atoms, so it can differ in a larger cell.", "Pb and La differ by an odd number of valence electrons. The cell has no spin and no defect to compensate that, where a real alloy may trap or compensate its carriers.", "Neither end member was found to have moments, and the cell was calculated without spin.", "Spin–orbit coupling is left out, which may narrow the gap.", "The distances are means over each shared site's 6 nearest atoms in the structure that is given, and leave out any bond that the cell has formed since.", "The formation energy is relative to double hcp La, fcc Pb and orthorhombic S₈.", "Our list of phases has no other structure of this formula, so none was compared."], "caution": "Some of these results are doubtful; see the notes after them.", "values": {"band_gap_eV": 0.37, "mixing_energy_meV_per_atom": 17.4, "interaction_parameter_eV_per_shared_site": 0.178, "formation_energy_eV_per_atom": -1.132, "density_g_per_cm3": 6.74, "volume_Å3_per_atom": 27.23, "volume_above_vegards_law_percent": 5.4, "mean_lengths_of_the_given_structures_bonds_Å": {"Pb–S": 3.09, "La–S": 2.92}}, "structure": {"cell": {"a": 6.026}, "sites": [[{"Pb": 0.733, "La": 0.267}, "4a", 0, 0, 0], ["S", "4b", 0.5, 0.5, 0.5]], "relaxed_in": "r²SCAN+rVV10", "starting_structure": "one between the relaxed PbS and LaS, both begun in the structure of PbS, which is a measured one from the Crystallography Open Database"}, "ground_state": {"method": "r²SCAN+rVV10", "program": "dft", "energy_above_hull_meV_per_atom": 116}, "notes_on_the_results": {"notes": ["The cell didn't keep the structure that is given, since its atoms lie 0.37 Å (rms) from their sites and it was strained by 5%, so its values are those of a distorted form.", "Among measured and predicted phases the hull is of PbS (Fm-3m), La2S3 (Pnma) and Pb, and lies 99 meV per atom below the end members in this structure, from which the mixing energy is taken.", "The structure is the supercell's average, in PbS's symmetry, and the atoms lie up to 0.80 Å from its sites. A learned potential took the relaxation's first steps, and DFT finished it."], "on_the_method": {"known_error": "In our tests on 27 semiconductors to which it gave under 1 eV, HSE06 missed the measured gap by 0.2 eV on average."}}, "run_times": {"this_property": ["r²SCAN+rVV10 single point, 7 runs (2 atoms): from 1 s (10×10×10 k-mesh, light settings) to 12 s (6×6×6 k-mesh, spin-polarised) on 4 vCPUs, summing to 36 s.", "r²SCAN+rVV10 single point (60 atoms, 64 k-points): 7.9 min on 16 vCPUs (AMD EPYC).", "r²SCAN+rVV10 relaxation, 7 runs (2 atoms): from 3 s (9×9×9 k-mesh, 2 steps) to 54 s (7×7×7 k-mesh, spin-polarised, 8 steps) on 4 vCPUs, summing to 2.1 min.", "r²SCAN+rVV10 relaxation (60 atoms, 36 k-points, 4 steps): 17 min on 16 vCPUs (AMD EPYC).", "r²SCAN+rVV10 single point with band energies, 3 runs (2 atoms): from 2 s (432 k-points, bands at 97 k-points) to 2 s (1,024 k-points, bands at 145 k-points) on 4 vCPUs, summing to 6 s.", "r²SCAN+rVV10 single point with band energies, 2 runs (60 atoms, 18 k-points): 13 min (bands at 53 k-points) and 16 min (bands at 68 k-points) on 16 vCPUs (AMD EPYC).", "r²SCAN+rVV10+SOC single point with band energies, 2 runs (2 atoms, 6×6×6 k-mesh): 8 s (bands at 7 k-points) and 18 s (with a search for the band edges over many further k-points) on 4 vCPUs (Intel Xeon).", "The learned potential PET-MAD, first guess at the structure, which DFT may not use (2 atoms): 8 s on 4 vCPUs (AMD EPYC).", "The learned potential PET-MAD, relaxations of the shaken end members, with the choice of their supercell (60 atoms): 22 s on 4 vCPUs (Intel Xeon).", "icet and the learned potential PET-MAD, search for a special quasirandom structure, and its relaxation to start DFT from (60 atoms): 24 s on 4 vCPUs (Intel Xeon).", "r²SCAN+rVV10 relaxation, unconverged, 6 runs (60 atoms, 36 k-points, 6 steps): 20 to 27 min each on 16 vCPUs (AMD EPYC), summing to 2.4 h.", "HSE06 single point with band energies, 2 runs (60 atoms, 4 k-points): 26 min (bands at 3 k-points) and 60 min (bands at 12 k-points) on 32 vCPUs (AMD EPYC).", "Together these used 98 vCPU-hours.", "Of these, the runs added for a random alloy's supercell (methods run: r²SCAN+rVV10, a learned potential, HSE06) used 98 vCPU-hours.", "A calculation may also rest on runs that weren't added for it.", "Its runs, timed or not, include those on its pure end members."]}}